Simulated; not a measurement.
{"formula": "Ir", "space_group": "P4_2/mnm", "property": "Mössbauer parameters", "of": {"nucleus": "193Ir"}, "method": {"name": "r²SCAN", "program": "dft", "known_error": "These runs use's own PAW data, which differ from the ground state's."}, "notes": ["Spin–orbit coupling is left out, which can move the gradients at and beside Ir. In our tests it moved some heavy elements' by next to nothing, and Bi's in Bi₂Se₃ by over half."], "caution": "The crystal's structure or ground state is in some doubt; see the notes after the results.", "structure": {"cell": {"a": 4.628, "c": 2.694}, "sites": [["Ir", "4f", 0.2027, 0.2027, 0]], "relaxed_in": "r²SCAN", "starting_structure": "a calculated one from the Alexandria database"}, "values": {"sites": {"Ir": {"isomer_shift_mm_per_s": 0.08, "quadrupole_splitting_mm_per_s": 0.48, "Vzz_1e21_V_per_m2": 3.1, "asymmetry": 0.28, "Vzz_axis": "at right angles to c (towards a neighbouring Ir)"}}}, "ground_state": {"method": "r²SCAN", "program": "dft", "energy_above_hull_meV_per_atom": 153, "magnetic_order": "none"}, "notes_on_the_results": {"notes": ["The parameters are for atoms at rest. Velocities are for the γ ray of 73 keV. The splitting has the sign of eQVzz, for the ground level's tabulated quadrupole moment Q of +751 mb (Stone, IAEA, INDC(NDS)-0833, 2021).", "At Ir, a coarser mesh of k-points changes the quadrupole splitting by 0.03 mm/s.", "By Löwdin's projections in the DFT code, Ir's d orbitals hold 7.85 electrons, and dxy + dx²−y² − (dxz + dyz)/2 − dz² is +0.11, with z along the axis of Vzz. These counts move charge from anions to cations, so they compare only between sites with like neighbours, and to about 0.03 electron. A positive imbalance makes Vzz more positive, but uneven p orbitals, which aren't counted, often outweigh it.", "The isomer shift is against Ir metal, from the density at the nucleus by a straight line that is fitted to the measured shifts of 7 sites. So few sites make the known error itself unsure, and five of them are complex ions, which we calculated in salts of our own choice.", "The remaining notes are on the crystal's structure and ground state.", "Another structure of this formula, a measured one (COD 9008470) in space group Fm-3m, lies 153 meV per atom below the crystal."]}, "run_times": {"this_property": ["r²SCAN single point with electric field gradients (4 atoms, 16,762 k-points): 45 s on 4 vCPUs (Intel Xeon).", "r²SCAN single point with electric field gradients on a coarser k-mesh as a check (4 atoms, 6,750 k-points): 21 s on 4 vCPUs (Intel Xeon).", "r²SCAN single point (4 atoms, 3,400 k-points): 19 s on 4 vCPUs (AMD EPYC).", "Together these used 5.7 vCPU-minutes."]}}